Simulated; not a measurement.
{"formula": "TmPO4", "space_group": "I4_1/amd", "property": "the elastic constants, and the bulk, shear and Young's moduli", "method": {"name": "small strains, starting from the crystal as relaxed in optB88-vdW", "program": "VASP 6.6.1", "run_in": "optB88-vdW", "as_run": ["VASP strained the relaxed crystal, in optB88-vdW."], "in_general": "The cell is strained slightly along each independent direction, its atoms are relaxed, and the elastic constants are read from the stresses, in the ground state's own method and magnetic order. The moduli are Hill's means for a dense polycrystal at 0 K. They say how a perfect crystal gives at first, and nothing of when it yields or breaks. Our DFT code, VASP or ABINIT gives the forces and stresses, and our own scripts fit the constants to them. Outside our DFT code they also relax the atoms, and they correct VASP's stress for its cutoff.", "caveats": ["Our PAW files hold the 4f electrons of Tm in the core, as those of a trivalent ion, so its 4f moments and levels are left out unless a method treats that shell by name."]}, "notes": ["VASP strained the relaxed crystal, in optB88-vdW."], "caution": "Some of these results are doubtful; see the notes after them.", "values": {"bulk_modulus_in_GPa": 158, "shear_modulus_in_GPa": 72, "Young's_modulus_in_GPa": 187}, "structure": {"origin_choice": 2, "cell": {"a": 6.832, "c": 5.999}, "sites": [["Tm", "4a", 0, 0.75, 0.125], ["P", "4b", 0, 0.25, 0.375], ["O", "16h", 0, 0.0732, 0.2126]], "relaxed_in": "optB88-vdW", "starting_structure": "a measured one from the Crystallography Open Database"}, "notes_on_the_results": {"notes": ["Elastic constants in GPa (atoms relaxed under strains of about 1%, x along a and y in the plane of a and b): C₁₁ = 300, C₁₂ = 32.9, C₁₃ = 102, C₃₃ = 379, C₄₄ = 82.6, C₆₆ = 21.0.", "A polycrystal, by Hill's mean: bulk modulus 158 GPa, shear modulus 71.6 GPa, Young's modulus 187 GPa, Poisson's ratio 0.30. The crystal is so anisotropic that the mean is only a rough guide, since Reuss's and Voigt's bounds put the shear modulus between 56.5 and 86.7 GPa."]}, "run_times": {"this_calculation": ["The learned potential PET-OMat, finite-difference Hessian to precondition DFT's relaxation, 4 runs (12 atoms): 9 to 11 s each on 4 vCPUs (Intel Xeon), summing to 40 s.", "VASP, optB88-vdW relaxation in a fixed cell for the elastic constants, 4 runs (12 atoms, 5×5×5 k-mesh): from 74 s (2 steps) to 2.3 min (3 steps) on 16 vCPUs, summing to 7.5 min.", "Together these used 2.0 vCPU-hours."]}}